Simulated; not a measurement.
{"formula": "BaN4", "space_group": "P-1", "property": "Bader charges", "method": {"name": "r²SCAN, with Bader's analysis of the density", "program": "our DFT code", "known_error": "In our tests on over 100 crystals, our DFT code's and VASP's mean charges of an element differed by 0.01 e in the median, and by about 0.3 e at most, in perchlorates, where our DFT code's match a calculation with all the electrons."}, "notes": ["Sites are numbered by element in the order of the structure's list, and are given only where an element's atoms differ by 0.05 e or more.", "A Bader charge is not an oxidation state: in a salt it's usually smaller, and in an alloy it also counts how the atoms share the space.", "Our own script averages the atoms' charges, and gives any maximum of the density on a bond between two like atoms of a non-metal or metalloid to those atoms.", "Electrons between the atoms, as in an electride, count as an atom's unless the density has a maximum there."], "values": {"mean_charges_e": {"Ba": 1.49, "N": -0.37}, "charges_of_unlike_sites_e": {"N1": -0.22, "N2": -0.48, "N3": -0.39, "N4": -0.41}, "mean_basin_volumes_Å3": {"Ba": 24.9, "N": 14.5}}, "structure": {"cell": {"a": 4.297, "b": 4.983, "c": 8.232, "alpha": 101.27, "beta": 98.29, "gamma": 102.67}, "sites": [["Ba", "2i", 0.0556, 0.137, 0.2859], ["N", "2i", 0.024, 0.4263, 0.9447], ["N", "2i", 0.2967, 0.7283, 0.47], ["N", "2i", 0.4371, 0.0472, 0.0522], ["N", "2i", 0.4866, 0.7397, 0.3809]], "relaxed_in": "r²SCAN", "starting_structure": "a calculated one from the Alexandria database"}, "ground_state": {"method": "r²SCAN", "program": "our DFT code", "energy_above_hull_meV_per_atom": 21, "magnetic_order": "none"}, "run_times": {"this_property": ["Our DFT code, r²SCAN single point with Bader charges (10 atoms, 600 k-points): 12 s on 16 vCPUs (AMD EPYC)."]}}